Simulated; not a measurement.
{"formula": "HfN", "space_group": "Fm-3m", "property": "the elastic constants, and the bulk, shear and Young's moduli", "method": {"name": "small strains, starting from the crystal as relaxed in r²SCAN+rVV10", "program": "our DFT code", "run_in": "r²SCAN+rVV10", "as_run": ["Our DFT code strained the relaxed crystal, in r²SCAN+rVV10."], "in_general": "The cell is strained slightly along each independent direction, its atoms are relaxed, and the elastic constants are read from the stresses, in the ground state's own method and magnetic order. The moduli are Hill's means for a dense polycrystal at 0 K. They say how a perfect crystal gives at first, and nothing of when it yields or breaks. Our DFT code, VASP or ABINIT gives the forces and stresses, and our own scripts fit the constants to them. Outside our DFT code they also relax the atoms, and they correct VASP's stress for its cutoff."}, "notes": ["Our DFT code strained the relaxed crystal, in r²SCAN+rVV10."], "structure": {"cell": {"a": 4.515}, "sites": [["Hf", "4a", 0, 0, 0], ["N", "4b", 0.5, 0.5, 0.5]], "relaxed_in": "r²SCAN+rVV10", "starting_structure": "a measured one from the Crystallography Open Database"}, "values": {"bulk_modulus_in_GPa": 289, "shear_modulus_in_GPa": 168, "Young's_modulus_in_GPa": 422}, "notes_on_the_results": {"notes": ["Elastic constants in GPa (atoms relaxed under strains of about 2%): C₁₁ = 630, C₁₂ = 119, C₄₄ = 126.", "A polycrystal, by Hill's mean: bulk modulus 289 GPa, shear modulus 168 GPa, Young's modulus 422 GPa, Poisson's ratio 0.26."]}, "run_times": {"this_calculation": ["Our DFT code, r²SCAN+rVV10 relaxation in a fixed cell for the elastic constants, 2 runs (2 atoms, 26×26×26 k-mesh, 1 step): 10 to 30 s each on 16 vCPUs (Intel Xeon)."]}}